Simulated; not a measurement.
{"formula": "TeI4", "space_group": "I4_1/amd", "property": "a calculation that gave no result", "of": "relaxed structure and ground state", "method": {"name": "AM05", "program": "VASP 6.6.1", "in_general": "The crystal is relaxed with density functional theory in VASP, a plane-wave PAW code, using AM05, a GGA functional, with spin. DFT starts from a learned potential's guess (PET-MAD or PET-OMat) where that lies near the starting structure, and from the starting structure too where the guess goes far. A few collinear magnetic orders are tried wherever a moment survives, and the relaxation keeps the starting symmetry unless such an order lowers it. All this is at 0 K, for perfectly ordered crystals, without zero-point energy, spin–orbit coupling, a Hubbard U or long-range dispersion forces. VASP gives the energies, forces and stresses, and our own optimiser moves the atoms and the cell, with the stress corrected for the finite cutoff."}, "notes": ["Its times may leave out other runs that it had begun."], "structure": {"relaxed_in": null, "starting_structure": "a calculated one from the Materials Project", "before_relaxation": {"space_group": "I4_1/amd", "origin_choice": 2, "cell": {"a": 17.337, "c": 12.095}, "sites": [["Te", "16h", 0, 0.1116, 0.23], ["I", "16h", 0, 0.124, 0.5014], ["I", "16h", 0, 0.1259, 0.0015], ["I", "32i", 0.1201, 0.0045, 0.2399]]}}, "notes_on_the_results": {"notes": ["It was stopped before it finished."]}, "run_times": {"this_calculation": ["The learned potential PET-MAD, first guess at the structure, which DFT may not use (40 atoms): 12 s on 4 vCPUs (AMD EPYC).", "VASP, AM05 single point (40 atoms, 4 k-points, spin-polarised, light settings): 4.8 min on 32 vCPUs (AMD EPYC).", "The learned potential PET-OMat, finite-difference Hessian to precondition DFT's relaxation, 2 runs (40 atoms): 9 to 12 s each on 4 vCPUs (AMD EPYC).", "VASP, AM05 relaxation, unconverged (40 atoms, 4 k-points, 26 steps): 1.7 h on 32 vCPUs (AMD EPYC).", "VASP, AM05 relaxation, unfinished (40 atoms, 3 k-points): 10 h on 32 vCPUs (AMD EPYC).", "Together these used 376 vCPU-hours."]}}